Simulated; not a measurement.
{"material": "TaSi₂ on InGaAs₂(001)", "family": "semiconductors under one contact", "design": {"semiconductor": "InGaAs2", "face": "(001)", "contact": "TaSi2"}, "name": "TaSi₂ on InGaAs₂(001)", "semiconductor": "InGaAs2", "semiconductor_face": "(001)", "contact": "TaSi2", "contact_structure": "CrSi₂ type", "contact_space_group": "P6_222", "spin": "none, so any magnetic order is left out", "terminating_element": null, "segregated_element": null, "method": "Periodic cells of alternating semiconductor and contact, each with two interfaces and its own orientation of the contact, which takes the strain. The learned potential PET-MAD chose each cell's endings and arrangement. Our DFT code then relaxed all but the semiconductor's middle in r²SCAN (PAW, 480 eV). A barrier joins r²SCAN's Fermi level to the bulk's HSE06 band edges through the electrostatic potential in that middle, with spin–orbit coupling in the valence edge. It and the interface energy are means of the cell's two interfaces. The interface energy is against the bulk semiconductor and the strained contact, whose strain energy is the learned potential's, at the chemical potentials given, which are in the middle of any range that is left free, and against the pure element for any added atoms. That with no reservoir has each cell at the potentials that favour it least, of those that the two crystals allow with the difference between the two mixed elements held as given. A relaxation has settled once its forces are under 0.12 eV/Å and the next step promises under 0.03 eV, or once they are under 0.35 eV/Å and two steps have gained under 0.03 eV.", "check_against_measurements": {"summary": "The calculated electron barriers were compared with 84 published values, for cleanly laid metals and a few silicides on 16 semiconductors, and their difference between two semiconductors under one contact was 0.42 eV off (root mean square), or 0.38 eV without two partly finished cases. Diamond, SiC, GaN and ZnO were then set aside, as their barriers had been 0.6 to 1.2 eV off in separate checks of changing the contact, and on the other eleven it was 0.30 eV off, against 0.58 eV for predicting none, with barriers that were 0.16 eV too low on average, and nearly 0.4 eV on ZnS, ZnTe and CdTe. The difference between two contacts on one III–V crystal was worse than predicting none, and so was that between two nitrides or other such compounds on Si or Ge. On Ge, counting a later comparison, six of the seven contacts that were calculated under 0.35 eV measure 0.49 to 0.60. The ordered alloys, InAs, GaSb, AlSb, AlP, BP, BAs, BeTe, CdSe, the polar faces of CdS, compound contacts on any of these but Si and Ge, hole barriers, interface energies and the effect of changing the face are unchecked.", "properties": {"electron barrier": {"bar": "missed, with an error in a change of 0.42 eV, against a bar of 0.40 and 1.50 for predicting no change, once two partly finished cases are counted", "least_change_taken_as_resolved": "0.45 eV"}}, "failed": {"a barrier's change between two contacts on one III–V crystal": "an error in a change of 0.22 eV, against a bar of 0.40 and 0.17 for predicting no change", "a barrier's change between two nitrides or other such compounds on Si or Ge": "an error in a change of 0.36 eV, against a bar of 0.40 and 0.26 for predicting no change"}}, "notes": ["with one cell, the barrier is that of the arrangement found, and another search could give a different one", "arsenic's chemical potential is against its layers as r²SCAN relaxed them, which lie much further apart than in grey arsenic", "every interface is clean and at 0 K; the search lets the outer 3 to 4 Å of each crystal mix, which for a reactive metal can take up most or all of the contact, as that may be only 11 Å thick", "the search is short and can miss the lowest arrangement, and the barriers have no image lowering or band bending", "the k-mesh is shifted to leave out the zone's centre, so states at a band's very edge aren't sampled; a negative barrier means that the Fermi level lies in the band, and its size is rough", "VASP supplied the band edges' small steps from the k-mesh to the true extrema, and the spin–orbit shift", "the two mixed elements' chemical potentials differ as the energies of formation of InAs and GaAs do, or as nearly as the contact allows", "InGaAs₂ is an ordered crystal, which stands for the alloy with equal parts"], "caution": "Some of these results are doubtful; see the notes after them.", "electron_barrier_eV": -0.11, "hole_barrier_eV": 0.62, "hse06_band_gap_eV": 0.52, "interface_energy_J_per_m2": 1.44, "interface_energy_with_no_reservoir_J_per_m2": 1.68, "values_are": "means over the cells", "cells_without_a_result": 0, "barrier_standard_error_eV": 0.14, "barrier_standard_error_is": "from the 0.14 eV by which such a contact's cells usually scatter", "chemical_potentials_against_the_elements_eV": {"In": -0.36, "Ga": -0.49, "As": -0.36, "Ta": -0.69, "Si": -0.35}, "cells": [{"contact_face": "(0001)", "contact_strains_percent": [4.3, 0.4], "area_angstrom2": 103.5, "formula": "As54Ga24In24Si79Ta41", "electron_barrier_eV": -0.11, "hole_barrier_eV": 0.62, "interface_energy_J_per_m2": 1.44, "rough_electron_barriers_at_the_semiconductors_upper_and_lower_faces_from_the_field_in_its_middle_eV": [-0.22, 0.01], "k_mesh": [4, 2, 1], "largest_force_eV_per_angstrom": 0.09, "relaxation_settled": true, "thickest_mixed_layer_angstrom": 0.7, "contact_atoms": 120, "contact_atoms_over_3.6_angstrom_from_the_semiconductors": 86, "structure_from_the_learned_potential": {"lattice_angstrom": [[-8.308, 0.0, 0.0], [-4.154, -12.462, 0.0], [0.114, -0.128, 42.424]], "species": ["Ta", "Ta", "Ta", "Ta", "Si", "Si", "Si", "Si", "Si", "Si", "Si", "Ta", "Si", "Si", "Si", "Si", "Si", "Si", "Si", "Si", "Si", "Si", "Si", "Ta", "Ta", "Ta", "Ta", "Ta", "Si", "As", "As", "As", "As", "As", "In", "In", "In", "In", "In", "In", "As", "As", "As", "As", "As", "As", "Ga", "Ga", "Ga", "Ga", "Ga", "Ga", "As", "As", "As", "As", "As", "As", "In", "In", "In", "In", "In", "In", "As", "As", "As", "As", "As", "As", "Ga", "Ga", "Ga", "Ga", "Ga", "Ga", "As", "As", "As", "As", "As", "As", "In", "In", "In", "In", "In", "In", "As", "As", "As", "As", "As", "As", "Ga", "Ga", "Ga", "Ga", "Ga", "Ga", "As", "As", "As", "As", "As", "As", "In", "In", "In", "In", "In", "In", "As", "As", "As", "As", "As", "As", "Ga", "Ga", "Ga", "Ga", "Ga", "Ga", "As", "As", "As", "As", "As", "Ta", "As", "As", "Si", "Si", "Si", "Ta", "Si", "Ta", "Si", "Si", "Ta", "Si", "Ta", "Si", "Ta", "Si", "Si", "Si", "Si", "Si", "Ta", "Si", "Ta", "Ta", "Ta", "Si", "Si", "Ta", "Si", "Si", "Si", "Si", "Si", "Si", "Si", "Si", "Si", "Ta", "Ta", "Ta", "Ta", "Ta", "Si", "Si", "Si", "Si", "Si", "Ta", "Ta", "Ta", "Ta", "Ta", "Si", "Si", "Si", "Si", "Si", "Si", "Si", "Si", "Si", "Si", "Si", "Si", "Si", "Si", "Si", "Si", "Si", "Si", "Si", "Si", "Ta", "Ta", "Ta", "Ta", "Ta", "Si", "Si", "Si", "Si", "Si", "Ta", "Ta", "Ta", "Ta", "Ta", "Si", "Si", "Si", "Si", "Si"], "cartesian_positions_angstrom": [[-6.314, -9.104, -15.309], [-10.468, -11.654, -15.31], [-10.482, -6.664, -15.282], [-2.178, -1.635, -15.279], [-4.914, -11.563, -15.275], [-3.548, -9.184, -15.27], [-9.049, -9.032, -15.264], [-9.098, -4.047, -15.24], [-7.725, -11.732, -15.264], [-4.932, -6.567, -15.24], [-4.924, -1.581, -15.237], [-6.337, -4.153, -15.221], [-7.726, -1.726, -15.233], [-7.724, -6.716, -15.227], [-3.577, -4.232, -15.219], [-4.916, -9.353, -13.18], [-11.849, -11.408, -13.173], [-7.684, -9.379, -13.164], [-9.081, -11.389, -13.169], [-9.13, -6.448, -13.13], [-0.823, -1.81, -13.129], [-3.61, -1.982, -13.13], [-3.596, -6.368, -13.129], [-10.456, -9.179, -13.107], [-6.296, -11.581, -13.107], [-6.319, -1.794, -13.078], [-6.318, -6.504, -13.074], [-2.15, -4.15, -12.978], [-4.883, -4.158, -12.964], [-7.711, -4.148, -12.878], [-4.234, -0.388, -11.501], [-8.334, -7.907, -11.477], [-4.239, -7.922, -11.475], [-8.314, -0.391, -11.45], [-2.07, -2.673, -10.325], [-2.09, -5.624, -10.324], [-6.249, -10.612, -10.384], [-10.41, -10.158, -10.384], [-6.199, -2.458, -10.242], [-6.213, -5.84, -10.243], [-8.323, -10.377, -8.732], [-4.17, -10.386, -8.726], [-8.326, -2.172, -8.661], [-8.341, -6.133, -8.666], [-4.097, -2.158, -8.65], [-4.111, -6.136, -8.647], [-8.314, -8.294, -7.344], [-8.313, -4.154, -7.205], [-4.154, -8.303, -7.334], [-4.126, -4.146, -7.2], [-4.15, 0.005, -7.336], [-0.002, -0.008, -7.339], [-10.385, -8.306, -5.954], [-2.065, -4.154, -5.867], [-6.235, -8.297, -5.961], [-6.221, -4.154, -5.894], [-6.23, -0.011, -5.96], [-2.076, -0.002, -5.952], [-10.385, -10.385, -4.323], [-2.077, -6.231, -4.323], [-6.231, -10.385, -4.323], [-6.231, -6.231, -4.323], [-6.231, -2.077, -4.323], [-2.077, -2.077, -4.323], [-8.308, -10.385, -2.726], [-8.308, -6.231, -2.726], [-4.154, -10.385, -2.726], [-4.154, -6.231, -2.726], [-4.154, -2.077, -2.726], [-8.308, -2.077, -2.726], [-8.308, -8.308, -1.363], [-8.308, -4.154, -1.363], [-4.154, -8.308, -1.363], [-4.154, -4.154, -1.363], [-4.154, 0.0, -1.363], [0.0, 0.0, -1.363], [-10.385, -8.308, 0.0], [-2.077, -4.154, 0.0], [-6.231, -8.308, 0.0], [-6.231, -4.154, 0.0], [-6.231, 0.0, 0.0], [-2.077, 0.0, 0.0], [-10.385, -10.385, 1.597], [-2.077, -6.231, 1.597], [-6.231, -10.385, 1.597], [-6.231, -6.231, 1.597], [-6.231, -2.077, 1.597], [-2.077, -2.077, 1.597], [-8.308, -10.385, 3.195], [-8.308, -6.231, 3.195], [-4.154, -10.385, 3.195], [-4.154, -6.231, 3.195], [-4.154, -2.077, 3.195], [-8.308, -2.077, 3.195], [-8.308, -8.308, 4.557], [-8.308, -4.154, 4.557], [-4.154, -8.308, 4.557], [-4.154, -4.154, 4.557], [-4.154, 0.0, 4.557], [0.0, 0.0, 4.557], [-10.374, -8.34, 5.947], [-2.067, -4.188, 5.904], [-6.238, -8.315, 5.963], [-6.238, -4.177, 5.93], [-6.235, 0.013, 5.941], [-2.081, 0.044, 5.918], [-2.136, -2.078, 7.406], [-6.267, -2.09, 7.489], [-10.318, -6.25, 7.511], [-6.178, -6.231, 7.559], [-6.244, -10.383, 7.587], [-10.422, -10.396, 7.586], [-8.41, -1.885, 9.024], [-4.162, -2.166, 9.04], [-4.056, -6.26, 9.118], [-8.269, -6.201, 9.185], [-8.336, -10.519, 9.214], [-4.18, -10.336, 9.228], [-8.291, -3.828, 10.374], [-4.114, -4.205, 10.417], [-8.144, -8.393, 10.453], [-4.294, -0.233, 10.538], [-4.085, -8.229, 10.605], [-4.282, -12.396, 10.642], [-6.182, -4.155, 11.728], [-6.331, -0.473, 11.924], [-6.265, -7.888, 11.953], [-10.063, -8.056, 11.99], [-2.324, -0.368, 12.019], [-8.243, -5.779, 12.097], [-2.23, -4.184, 12.163], [-4.162, -10.438, 12.806], [-7.591, -11.619, 13.989], [-8.97, -9.376, 14.017], [-7.614, -1.86, 14.087], [-2.048, -1.894, 14.13], [-4.775, -6.658, 14.171], [-10.365, -6.61, 14.174], [-4.749, -1.815, 14.174], [-8.871, -4.215, 14.205], [-10.341, -11.807, 14.215], [-3.59, -4.261, 14.222], [-6.226, -4.306, 14.243], [-7.604, -6.852, 14.256], [-6.232, -9.182, 14.263], [-4.722, -12.136, 14.339], [-3.543, -8.808, 14.356], [-3.458, -1.711, 16.325], [-8.98, -6.831, 16.351], [-0.638, -1.877, 16.341], [-6.209, -1.779, 16.341], [-8.908, -11.828, 16.35], [-2.063, -4.276, 16.358], [-6.223, -11.749, 16.356], [-10.354, -9.254, 16.363], [-7.665, -9.206, 16.368], [-3.478, -6.657, 16.376], [-6.214, -6.767, 16.385], [-7.629, -4.215, 16.385], [-11.746, -11.665, 16.384], [-4.815, -9.339, 16.401], [-4.822, -4.321, 16.415], [-2.804, -0.541, 18.507], [-11.102, -10.489, 18.524], [-6.967, -8.019, 18.517], [-2.804, -5.505, 18.526], [-6.954, -3.014, 18.519], [-8.292, -0.54, 18.507], [-8.291, -10.51, 18.534], [-4.135, -8.01, 18.526], [-8.296, -5.526, 18.522], [-4.129, -3.018, 18.526], [-5.46, -0.535, 18.5], [-5.48, -10.524, 18.529], [-9.626, -8.013, 18.523], [-5.47, -5.524, 18.539], [-1.31, -3.03, 18.514], [-2.058, -1.783, 20.668], [-10.365, -11.758, 20.663], [-6.212, -9.257, 20.67], [-10.368, -6.765, 20.674], [-6.216, -4.271, 20.675], [-7.626, -1.847, 20.676], [-7.621, -11.828, 20.679], [-3.47, -9.327, 20.679], [-7.623, -6.835, 20.682], [-3.472, -4.336, 20.684], [-4.794, -11.688, 20.676], [-8.951, -9.187, 20.684], [-4.797, -6.699, 20.689], [-8.952, -4.205, 20.683], [-4.801, -1.707, 20.68], [-11.777, -11.689, 22.848], [-7.622, -9.193, 22.85], [-3.471, -6.696, 22.856], [-7.628, -4.21, 22.862], [-3.47, -1.728, 22.851], [-0.64, -1.852, 22.85], [-8.95, -11.815, 22.845], [-4.793, -9.322, 22.85], [-8.95, -6.82, 22.855], [-4.798, -4.339, 22.859], [-6.213, -1.792, 22.86], [-6.207, -11.753, 22.853], [-10.364, -9.261, 22.854], [-6.211, -6.757, 22.864], [-2.058, -4.274, 22.864], [-2.8, -0.545, 24.988], [-11.102, -10.503, 24.995], [-6.964, -7.994, 24.995], [-2.811, -5.509, 25.017], [-6.958, -3.038, 25.024], [-8.281, -0.546, 25.022], [-8.282, -10.51, 25.017], [-4.134, -8.009, 25.024], [-8.298, -5.521, 25.042], [-4.133, -3.033, 25.034], [-5.451, -0.553, 24.989], [-5.465, -10.509, 24.995], [-9.618, -8.009, 24.99], [-5.467, -5.505, 25.026], [-1.312, -3.033, 25.013]]}, "structure_relaxed_in_r2scan": {"lattice_angstrom": [[-8.308, 0.0, 0.0], [-4.154, -12.462, 0.0], [0.12, -0.129, 42.419]], "species": ["Ta", "Ta", "Ta", "Ta", "Si", "Si", "Si", "Si", "Si", "Si", "Si", "Ta", "Si", "Si", "Si", "Si", "Si", "Si", "Si", "Si", "Si", "Si", "Si", "Ta", "Ta", "Ta", "Ta", "Ta", "Si", "As", "As", "As", "As", "As", "In", "In", "In", "In", "In", "In", "As", "As", "As", "As", "As", "As", "Ga", "Ga", "Ga", "Ga", "Ga", "Ga", "As", "As", "As", "As", "As", "As", "In", "In", "In", "In", "In", "In", "As", "As", "As", "As", "As", "As", "Ga", "Ga", "Ga", "Ga", "Ga", "Ga", "As", "As", "As", "As", "As", "As", "In", "In", "In", "In", "In", "In", "As", "As", "As", "As", "As", "As", "Ga", "Ga", "Ga", "Ga", "Ga", "Ga", "As", "As", "As", "As", "As", "As", "In", "In", "In", "In", "In", "In", "As", "As", "As", "As", "As", "As", "Ga", "Ga", "Ga", "Ga", "Ga", "Ga", "As", "As", "As", "As", "As", "Ta", "As", "As", "Si", "Si", "Si", "Ta", "Si", "Ta", "Si", "Si", "Ta", "Si", "Ta", "Si", "Ta", "Si", "Si", "Si", "Si", "Si", "Ta", "Si", "Ta", "Ta", "Ta", "Si", "Si", "Ta", "Si", "Si", "Si", "Si", "Si", "Si", "Si", "Si", "Si", "Ta", "Ta", "Ta", "Ta", "Ta", "Si", "Si", "Si", "Si", "Si", "Ta", "Ta", "Ta", "Ta", "Ta", "Si", "Si", "Si", "Si", "Si", "Si", "Si", "Si", "Si", "Si", "Si", "Si", "Si", "Si", "Si", "Si", "Si", "Si", "Si", "Si", "Ta", "Ta", "Ta", "Ta", "Ta", "Si", "Si", "Si", "Si", "Si", "Ta", "Ta", "Ta", "Ta", "Ta", "Si", "Si", "Si", "Si", "Si"], "cartesian_positions_angstrom": [[-6.297, -9.088, -15.272], [-10.478, -11.666, -15.27], [-10.482, -6.658, -15.244], [-2.173, -1.639, -15.246], [-4.915, -11.569, -15.246], [-3.548, -9.177, -15.237], [-9.034, -9.002, -15.239], [-9.071, -4.046, -15.225], [-7.746, -11.765, -15.237], [-4.928, -6.564, -15.228], [-4.915, -1.562, -15.219], [-6.33, -4.158, -15.225], [-7.714, -1.739, -15.219], [-7.73, -6.738, -15.216], [-3.592, -4.234, -15.21], [-4.903, -9.361, -13.148], [-11.866, -11.386, -13.146], [-7.697, -9.404, -13.146], [-9.073, -11.37, -13.144], [-9.102, -6.411, -13.107], [-0.788, -1.837, -13.116], [-3.631, -2.009, -13.096], [-3.624, -6.332, -13.102], [-10.441, -9.178, -13.108], [-6.305, -11.584, -13.111], [-6.311, -1.806, -13.076], [-6.305, -6.5, -13.088], [-2.142, -4.145, -13.03], [-4.89, -4.145, -12.988], [-7.679, -4.162, -12.885], [-4.232, -0.387, -11.475], [-8.354, -7.908, -11.463], [-4.237, -7.913, -11.445], [-8.347, -0.382, -11.429], [-2.061, -2.655, -10.371], [-2.102, -5.633, -10.367], [-6.254, -10.572, -10.398], [-10.42, -10.189, -10.397], [-6.209, -2.411, -10.24], [-6.216, -5.892, -10.246], [-8.332, -10.375, -8.727], [-4.178, -10.389, -8.716], [-8.343, -2.176, -8.642], [-8.36, -6.135, -8.66], [-4.085, -2.156, -8.647], [-4.104, -6.134, -8.633], [-8.325, -8.29, -7.346], [-8.302, -4.158, -7.207], [-4.16, -8.301, -7.334], [-4.127, -4.143, -7.205], [-4.149, 0.002, -7.341], [-0.008, -0.015, -7.337], [-10.393, -8.308, -5.945], [-2.062, -4.154, -5.861], [-6.244, -8.294, -5.958], [-6.216, -4.154, -5.883], [-6.232, -0.013, -5.958], [-2.08, 0.0, -5.944], [-10.385, -10.385, -4.323], [-2.077, -6.231, -4.323], [-6.231, -10.385, -4.323], [-6.231, -6.231, -4.323], [-6.231, -2.077, -4.323], [-2.077, -2.077, -4.323], [-8.308, -10.385, -2.726], [-8.308, -6.231, -2.726], [-4.154, -10.385, -2.726], [-4.154, -6.231, -2.726], [-4.154, -2.077, -2.726], [-8.308, -2.077, -2.726], [-8.308, -8.308, -1.363], [-8.308, -4.154, -1.363], [-4.154, -8.308, -1.363], [-4.154, -4.154, -1.363], [-4.154, 0.0, -1.363], [0.0, 0.0, -1.363], [-10.385, -8.308, 0.0], [-2.077, -4.154, 0.0], [-6.231, -8.308, 0.0], [-6.231, -4.154, 0.0], [-6.231, 0.0, 0.0], [-2.077, 0.0, 0.0], [-10.385, -10.385, 1.597], [-2.077, -6.231, 1.597], [-6.231, -10.385, 1.597], [-6.231, -6.231, 1.597], [-6.231, -2.077, 1.597], [-2.077, -2.077, 1.597], [-8.308, -10.385, 3.195], [-8.308, -6.231, 3.195], [-4.154, -10.385, 3.195], [-4.154, -6.231, 3.195], [-4.154, -2.077, 3.195], [-8.308, -2.077, 3.195], [-8.308, -8.308, 4.557], [-8.308, -4.154, 4.557], [-4.154, -8.308, 4.557], [-4.154, -4.154, 4.557], [-4.154, 0.0, 4.557], [0.0, 0.0, 4.557], [-10.376, -8.343, 5.941], [-2.07, -4.188, 5.899], [-6.244, -8.322, 5.954], [-6.244, -4.179, 5.925], [-6.239, 0.02, 5.932], [-2.084, 0.041, 5.913], [-2.149, -2.081, 7.415], [-6.297, -2.084, 7.485], [-10.327, -6.253, 7.511], [-6.189, -6.238, 7.557], [-6.259, -10.391, 7.597], [-10.426, -10.396, 7.6], [-8.435, -1.843, 9.043], [-4.196, -2.165, 9.027], [-4.068, -6.271, 9.102], [-8.281, -6.215, 9.175], [-8.348, -10.549, 9.226], [-4.194, -10.326, 9.235], [-8.286, -3.852, 10.286], [-4.119, -4.2, 10.395], [-8.165, -8.428, 10.484], [-4.348, -0.263, 10.555], [-4.081, -8.223, 10.637], [-4.358, -12.352, 10.701], [-6.208, -4.291, 11.695], [-6.394, -0.484, 11.916], [-6.263, -7.879, 11.954], [-10.089, -8.048, 11.959], [-2.388, -0.352, 12.005], [-8.286, -5.773, 12.104], [-2.235, -4.214, 12.125], [-4.147, -10.446, 12.826], [-7.602, -11.623, 13.999], [-8.944, -9.366, 14.08], [-7.556, -1.84, 14.002], [-2.004, -1.884, 14.147], [-4.784, -6.656, 14.157], [-10.369, -6.636, 14.179], [-4.691, -1.835, 14.173], [-8.851, -4.208, 14.19], [-10.32, -11.8, 14.235], [-3.547, -4.228, 14.204], [-6.19, -4.283, 14.228], [-7.632, -6.874, 14.241], [-6.234, -9.213, 14.256], [-4.694, -12.175, 14.34], [-3.562, -8.788, 14.35], [-3.44, -1.691, 16.32], [-8.958, -6.831, 16.346], [-0.602, -1.899, 16.338], [-6.184, -1.763, 16.314], [-8.899, -11.847, 16.339], [-2.028, -4.293, 16.348], [-6.203, -11.749, 16.364], [-10.349, -9.244, 16.371], [-7.647, -9.184, 16.364], [-3.486, -6.64, 16.367], [-6.206, -6.778, 16.38], [-7.595, -4.205, 16.353], [-11.737, -11.63, 16.368], [-4.806, -9.368, 16.385], [-4.785, -4.35, 16.388], [-2.794, -0.545, 18.511], [-11.113, -10.493, 18.527], [-6.959, -8.022, 18.522], [-2.791, -5.516, 18.532], [-6.937, -3.015, 18.505], [-8.271, -0.538, 18.511], [-8.274, -10.512, 18.529], [-4.124, -8.007, 18.526], [-8.272, -5.516, 18.518], [-4.111, -3.021, 18.523], [-5.44, -0.534, 18.498], [-5.441, -10.518, 18.529], [-9.602, -8.002, 18.522], [-5.436, -5.515, 18.529], [-1.286, -3.024, 18.512], [-2.042, -1.785, 20.684], [-10.35, -11.751, 20.676], [-6.203, -9.267, 20.682], [-10.352, -6.766, 20.692], [-6.195, -4.264, 20.679], [-7.62, -1.862, 20.672], [-7.617, -11.832, 20.678], [-3.468, -9.336, 20.683], [-7.621, -6.844, 20.681], [-3.463, -4.346, 20.684], [-4.775, -11.68, 20.68], [-8.934, -9.181, 20.68], [-4.777, -6.687, 20.685], [-8.928, -4.191, 20.68], [-4.778, -1.7, 20.676], [-11.77, -11.687, 22.859], [-7.617, -9.188, 22.861], [-3.461, -6.692, 22.868], [-7.614, -4.204, 22.866], [-3.468, -1.72, 22.86], [-0.626, -1.856, 22.863], [-8.937, -11.823, 22.859], [-4.78, -9.328, 22.862], [-8.93, -6.831, 22.866], [-4.782, -4.349, 22.864], [-6.202, -1.788, 22.859], [-6.196, -11.753, 22.859], [-10.355, -9.258, 22.858], [-6.198, -6.761, 22.862], [-2.043, -4.277, 22.862], [-2.804, -0.542, 25.007], [-11.11, -10.502, 25.019], [-6.963, -8.007, 25.003], [-2.804, -5.502, 25.033], [-6.947, -3.034, 25.029], [-8.269, -0.546, 25.028], [-8.275, -10.508, 25.028], [-4.122, -8.009, 25.028], [-8.277, -5.516, 25.043], [-4.123, -3.033, 25.034], [-5.432, -0.547, 25.002], [-5.438, -10.514, 25.018], [-9.596, -8.012, 25.01], [-5.444, -5.52, 25.031], [-1.292, -3.037, 25.028]]}}], "notes_on_the_results": {"notes": ["in cell 1 the two interfaces together are rich in the semiconductor's anions, as the search could choose among a face's endings and add atoms; a real contact with fewer to draw on could have another barrier", "at electron barriers under 0.17 eV the Fermi level is inside r²SCAN's own conduction band, whose electrons may hold the barrier up", "the search could add or remove atoms at the chemical potentials given, as if from a reservoir, and the interface energy includes what that gained; had the two crystals been their only source, with pure elements left over or the alloy's proportions shifted, the same cells would give 1.68 J/m², or less if those elements reacted in turn", "along (001) this ordered alloy is a stack of pure planes, and the search tried only three of each face's four endings, so which parent compound's layer meets the contact, and a surplus of up to a plane, may come from that limit or from only a slight preference", "the calculated gap is 0.2 to 0.4 eV narrower than the measured one"]}, "run_times": ["structure search with the learned potential PET-MAD (222 atoms): 1,132 s on 16 vCPUs (AMD EPYC).", "r²SCAN relaxation in our DFT code (222 atoms): 280 s on 60 vCPUs (AMD EPYC).", "r²SCAN single point in our DFT code (222 atoms): 458 s on 60 vCPUs (AMD EPYC)."]}